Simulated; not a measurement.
{"formula": "Sc3MgO", "space_group": "Cm", "property": "plasma frequency and Fermi velocity", "method": {"name": "r²SCAN", "program": "The DFT code and BoltzTraP2 26.3.1", "known_error": "In our tests on 28 metals, its plasma frequencies missed the measured ones by 13% in the median and were mostly too high, most of all in the magnets Fe and FeSn, at 1.7 and 2.6 times the measured."}, "notes": ["BoltzTraP2 interpolated the bands from 779 irreducible k-points. The sums over the Fermi surface are at 300 K, without spin–orbit coupling. The plasma frequency is Drude's, unscreened. All electrons are taken to have one mean free path λ, which isn't calculated. Correlations that make electrons heavier are left out.", "These are the figures of the magnetic order that is given, and can change much with that order."], "caution": "The crystal's structure or ground state is in some doubt; see the notes after the results.", "values": {"plasma_frequency_eV": 1.68, "rms_fermi_velocity_1e5_m_per_s": 1.84, "resistivity_times_mean_free_path_1e-16_ohm_m2": 34.1, "lowest_plasma_frequency_eV": 1.41, "highest_plasma_frequency_eV": 2.03, "resistivity_times_mean_free_path_along_best_axis_1e-16_ohm_m2": 24.6, "resistivity_times_mean_free_path_along_worst_axis_1e-16_ohm_m2": 43.3, "spin_polarisation_of_current_percent": 25}, "structure": {"cell": {"a": 10.578, "b": 6.518, "c": 7.735, "beta": 132.57}, "sites": [["Sc", "2a", 0, 0, 0], ["Sc", "2a", 0.0794, 0, 0.6494], ["Sc", "4b", 0.2336, 0.2527, 0.4835], ["Sc", "4b", 0.3357, 0.2528, 0.1648], ["Mg", "2a", 0.5037, 0, 0.9944], ["Mg", "2a", 0.5735, 0, 0.6536], ["O", "2a", 0.0336, 0, 0.3238], ["O", "2a", 0.1865, 0, 0.9856]], "relaxed_in": "r²SCAN", "starting_structure": "a calculated one from the Alexandria database"}, "ground_state": {"method": "r²SCAN", "program": "dft", "energy_above_hull_meV_per_atom": 56, "magnetic_order": "ferromagnetic", "kind_of_order_is_decided_in_this_method": false}, "notes_on_the_results": {"notes": ["The plasma frequency is 2.03 eV at 11° from the normal to the ab plane, 1.53 at 11° from a and 1.41 along b, with a root mean square of 1.68.", "The resistivity times λ is 24.6 × 10⁻¹⁶ Ω m² at 8° from the normal to the ab plane, 41.3 at 8° from a and 43.3 along b, with a harmonic mean of 34.1.", "The mean plasma frequency is 1.32 eV for the majority spin and 1.03 eV for the minority spin, which add in squares. In these sums the two spins have 0.41 and 0.22 states per eV and atom, with root-mean-square velocities of 1.79 and 1.93 × 10⁵ m/s. With one relaxation time, the current's spin polarisation is 25%, in favour of the majority spin.", "The remaining notes are on the crystal's structure and ground state.", "The crystal lies 56 meV per atom above another structure of this formula, one from OQMD in space group Pm-3m.", "The magnetic order is undecided, since the lowest states are too close to rank with confidence. DFT often gives a metal weak moments that the real one lacks, so this one's may not be real."]}, "run_times": {"this_property": ["r²SCAN single point with band energies, 5 runs (10 atoms, 8×8×8 k-mesh, spin-polarised): from 63 s (bands at 106 k-points) to 99 s (bands at 779 k-points) on 16 vCPUs (AMD EPYC), summing to 7.1 min.", "BoltzTraP2, band interpolation and Boltzmann transport, 3 runs (10 atoms, 15 bands): from 4 s (106 irreducible k-points) to 10 s (779 irreducible k-points) on 4 vCPUs (AMD EPYC), summing to 18 s.", "Together these used 1.9 vCPU-hours."]}}